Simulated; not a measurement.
{"formula": "NiRu2Ir6", "space_group": "C2/m", "property": "orbital make-up of the electronic states", "method": {"name": "r²SCAN, with Löwdin's projections of the states", "program": "our DFT code", "known_error": "In our tests on 61 crystals, our DFT code and VASP agreed within 0.05 eV on a centre and 1 point on a share nine times in ten, but another choice of orbitals often changes a share by 10 to 60% of itself, and typically moves a centre by 0.1 eV, or by 0.3 for an early metal's d and 0.7 for a metal's p."}, "notes": ["Our DFT code projects the states on free atoms' orbitals, made orthogonal by Löwdin's method, and our own script averages over energy, so counts and shares are approximate.", "A shell's centre is the mean energy of the middle 80% of its filled states, over all its element's atoms, and its marks are the means around their 10% and 90% points. Its count includes its share of the bonds, so a formally empty shell has one too.", "Energies are from the Fermi level, and states are counted down to −12 eV. A shell may have gaps between its marks, so its centre is a mean and needn't be a level. Weight in a distant band can pull a mark far out, and the centre too.", "Densities of states are of both spins, and are converged to about 5%, except beside narrow peaks and in dips. Those at the Fermi level are averaged over about 0.1 eV, so beside a steep edge they take in its tail.", "The rest of the states lies in shells that aren't named, such as most elements' outer s, or in no orbital, as between the atoms. Most metals' empty p shells aren't projected on, so their neighbours' counts and shares take in part of that weight.", "These states are calculated without spin–orbit coupling, which would split Ir 5d."], "values": {"filled_shells": {"Ni 3d": {"electrons_per_atom": 8.8, "centre_eV": -2.04, "lower_mark_eV": -4.2, "upper_mark_eV": -0.6}, "Ru 4d": {"electrons_per_atom": 7.2, "centre_eV": -3.36, "lower_mark_eV": -6.4, "upper_mark_eV": -0.7}, "Ir 5d": {"electrons_per_atom": 7.8, "centre_eV": -3.92, "lower_mark_eV": -6.7, "upper_mark_eV": -1.0}}, "states_at_the_fermi_level_per_eV_per_atom": 0.87, "mean_states_per_eV_per_atom_in_ranges_from_the_fermi_level": {"−1.5 to 0 eV": 1.07, "−0.3 to 0 eV": 0.86, "0 to 0.3 eV": 0.95, "0 to 1.5 eV": 1.06}, "shares_at_the_fermi_level_percent": {"Ir 5d": 57, "Ru 4d": 23, "Ni 3d": 15, "the rest": 5}, "states_at_the_fermi_level_per_eV_per_atom_of_its_element": {"Ni 3d": 1.18, "Ru 4d": 0.91, "Ir 5d": 0.74}}, "structure": {"cell": {"a": 8.509, "b": 3.791, "c": 8.057, "beta": 108.5}, "sites": [["Ni", "2a", 0, 0, 0], ["Ru", "4i", 0.3324, 0, 0.7813], ["Ir", "4i", 0.0004, 0, 0.3312], ["Ir", "4i", 0.3292, 0, 0.4408], ["Ir", "4i", 0.3328, 0, 0.1073]], "relaxed_in": "r²SCAN", "starting_structure": "a calculated one from the Alexandria database"}, "ground_state": {"method": "r²SCAN", "program": "our DFT code", "energy_above_hull_meV_per_atom": 30, "magnetic_order": "none"}, "notes_on_the_results": {"notes": ["Within 1.5 eV of the Fermi level the density of states, per eV and atom and averaged over about 0.1 eV, is highest (1.41) at the lower end of that range. Within 1.5 eV of the Fermi level it is lowest (0.78) at the upper end of that range."]}, "run_times": {"this_property": ["Our DFT code, r²SCAN single point with density of states (9 atoms, 11×11×11 k-mesh, 20×20×20 k-mesh for the density of states): 1.9 min on 16 vCPUs (AMD EPYC)."]}}